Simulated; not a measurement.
{"formula": "Mg14NiBi", "space_group": "P-6m2", "property": "relaxed structure and formation energy", "method": {"name": "r²SCAN", "program": "dft", "known_error": "On alloys and other crystals with few anions or none in our tests, it missed measured formation enthalpies by 0.05 eV per atom and volumes by 1.5% on average. Its competing phases and elements may have used any of our builds. Put on one zero, their energies agreed within 0.13 meV per atom in nine of ten, but about one magnetic run in fifty ended in another state."}, "notes": ["A learned potential took the relaxation's first steps, and DFT finished it. No distortion of lower symmetry was looked for, except any that an order of spins or orbitals brings, so the crystal may be unstable against one.", "The values with spin–orbit coupling rest on a further run, with no atom moved. All the others leave it out.", "The hull is built from a list of measured and predicted phases of these elements, in the same method. Most of those were relaxed by a learned potential and then loosely by DFT, which in a few left the potential's cell as it was.", "In our tests the cohesive energies of 22 transition metals missed by 0.4 eV per atom on average, and a compound carries its elements' errors in proportion.", "Without spin–orbit coupling, which lowers free atoms of Tl, Pb, Bi and Po, the cohesive energy is too high.", "The states at the Fermi level are averaged over about 0.1 eV.", "A label such as Mg1 counts that element's sites, in the structure's order.", "The formation energy is relative to hcp Mg, ferromagnetic fcc Ni and rhombohedral Bi.", "The relaxed crystal is itself among the listed phases, one from the Materials Project."], "caution": "Some of these results are doubtful; see the notes after them.", "structure": {"cell": {"a": 6.288, "c": 10.099}, "sites": [["Mg", "2g", 0, 0, 0.2527], ["Mg", "3j", 0.8368, 0.1632, 0], ["Mg", "3k", 0.832, 0.168, 0.5], ["Mg", "6n", 0.4965, 0.5035, 0.2316], ["Ni", "1c", "1/3", "2/3", 0], ["Bi", "1d", "1/3", "2/3", 0.5]], "relaxed_in": "r²SCAN", "before_relaxation": {"source": "a calculated one from the Alexandria database", "space_group": "P-6m2", "cell": {"a": 6.326, "c": 10.159}, "sites": [["Mg", "2g", 0, 0, 0.254], ["Mg", "3j", 0.8374, 0.1626, 0], ["Mg", "3k", 0.831, 0.169, 0.5], ["Mg", "6n", 0.4965, 0.5035, 0.2312], ["Ni", "1c", "1/3", "2/3", 0], ["Bi", "1d", "1/3", "2/3", 0.5]]}}, "values": {"formation_energy_eV_per_atom": 0.015, "energy_above_hull_meV_per_atom": 88, "cohesive_energy_eV_per_atom": 1.92, "band_gap_eV": 0.0, "states_at_fermi_level_per_eV_per_atom": 0.41, "unenhanced_sommerfeld_coefficient_mJ_per_K2_per_mol_of_atoms": 0.96, "density_g_per_cm3": 2.92, "volume_Å3_per_atom": 21.61, "magnetic_order": "none", "formation_energy_with_spin_orbit_eV_per_atom": 0.02, "band_gap_with_spin_orbit_eV": 0.0, "states_at_fermi_level_with_spin_orbit_per_eV_per_atom": 0.4, "dimensions_of_bonding": 3, "is_polar": false, "nearest_neighbours_Å": {"Mg–Ni": 2.94, "Mg–Mg": 2.98, "Mg–Bi": 3.14}, "neighbours": {"Mg1": "12 Mg (3 at 3.10, 3 at 3.11 and 6 at 3.15 Å) [anticuboctahedron]", "Mg2": "10 Mg at 2.98 to 3.21 Å and 2 Ni at 3.14 Å [anticuboctahedron]", "Mg3": "10 Mg at 3.10 to 3.27 Å and 2 Bi at 3.14 Å [anticuboctahedron]", "Mg4": "1 Ni at 2.94 Å, 10 Mg at 2.98 to 3.27 Å and 1 Bi at 3.24 Å [anticuboctahedron]", "Ni": "12 Mg (6 at 2.94 and 6 at 3.14 Å) [anticuboctahedron]", "Bi": "12 Mg (6 at 3.14 and 6 at 3.24 Å) [anticuboctahedron]"}, "lowest_mixture_of_other_formulas": [{"formula": "Mg", "share_of_atoms": 0.656}, {"formula": "Mg2Ni", "space_group": "P6_222", "share_of_atoms": 0.188, "formation_energy_eV_per_atom": -0.123, "structure_is_from": "the Materials Project"}, {"formula": "Mg3Bi2", "space_group": "Ia-3", "share_of_atoms": 0.156, "formation_energy_eV_per_atom": -0.324, "structure_is_from": "the Materials Project"}], "energy_above_that_mixture_meV_per_atom": 88}, "notes_on_the_results": {"notes": ["Learned potentials relaxed some other structures of this formula and put them higher, and DFT didn't calculate them, so one may still be lower. The nearest is in space group Amm2, and is estimated to lie about 10 meV per atom higher.", "No lower state came from starting with parallel or opposed spins."]}, "run_times": {"relaxation_and_ground_state": ["The learned potential PET-OMat, first guess at the structure, which DFT may not use (16 atoms): 8 s on 4 vCPUs (Intel Xeon).", "r²SCAN single point, 4 runs (16 atoms): from 18 s (144 k-points, light settings) to 73 s (144 k-points, spin-polarised, light settings) on 4 vCPUs, summing to 3.0 min.", "r²SCAN single point, 4 runs: from 25 s (16 atoms, 847 k-points) to 51 s (32 atoms, 72 k-points, spin-polarised, light settings) on 16 vCPUs (Intel Xeon), summing to 2.6 min.", "r²SCAN relaxation, 2 runs (16 atoms, 4 steps): 10 s (144 k-points) and 23 s (847 k-points) on 16 vCPUs (AMD EPYC).", "r²SCAN single point with band energies (16 atoms, 196 k-points, bands at 88 k-points): 30 s on 16 vCPUs (Intel Xeon).", "r²SCAN single point with density of states (16 atoms, 75 k-points, 600-point k-mesh for the density of states): 13 s on 16 vCPUs (Intel Xeon).", "r²SCAN+SOC single point with density of states (16 atoms, 75 k-points, 600-point k-mesh for the density of states): 38 s on 16 vCPUs (Intel Xeon).", "Together these used 85 vCPU-minutes."]}}